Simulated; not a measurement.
{"formula": "C6H18O8P2Zn", "space_group": "C2/c", "property": "electric field gradients and quadrupole couplings", "method": {"name": "r²SCAN+rVV10", "program": "dft", "known_error": "In our tests on 74 crystals, 83 quadrupole couplings of various elements lay typically 10% from the measured ones, and within 25% four times in five, though small ones can be far off."}, "notes": ["The gradients are for atoms at rest. Vzz is the tensor's principal value of largest size. A coupling is the size of eQVzz/h, for the isotope's tabulated quadrupole moment Q (Stone, IAEA, INDC(NDS)-0833, 2021). A site's number counts its element's sites in the structure's order.", "Our tests had no ²H. Where water or a CH₃, NH₃ or NH₄ group turns, a measured coupling is an average, and can be far smaller.", "The remaining notes are on the crystal's structure and ground state.", "The gap in r²SCAN+rVV10 is typically 20 to 30% too narrow, by our tests."], "caution": "Some of these results are doubtful; see the notes after them.", "structure": {"cell": {"a": 19.58, "b": 8.103, "c": 8.14, "beta": 101.23}, "sites": [["Zn", "4e", 0, 0.0568, 0.25], ["H", "8f", 0.0394, 0.3169, 0.5225], ["H", "8f", 0.0844, 0.3799, 0.6942], ["H", "8f", 0.0903, 0.4694, 0.9871], ["H", "8f", 0.136, 0.2411, 0.3542], ["H", "8f", 0.1667, 0.0157, 0.1701], ["H", "8f", 0.1835, 0.3841, 0.2593], ["H", "8f", 0.2122, 0.1592, 0.0681], ["H", "8f", 0.2075, 0.2709, 0.6378], ["H", "8f", 0.2459, 0.0716, 0.438], ["C", "8f", 0.1693, 0.1459, 0.1359], ["C", "8f", 0.1806, 0.2534, 0.2929], ["C", "8f", 0.2464, 0.2052, 0.4165], ["P", "8f", 0.0904, 0.1909, 0.991], ["O", "8f", 0.0291, 0.1977, 0.0826], ["O", "8f", 0.0811, 0.0697, 0.8468], ["O", "8f", 0.0806, 0.3811, 0.5727], ["O", "8f", 0.0984, 0.3668, 0.9151]], "relaxed_in": "r²SCAN+rVV10", "starting_structure": "a measured one from the Crystallography Open Database"}, "values": {"sites": {"Zn": {"Vzz_1e21_V_per_m2": -1.66, "asymmetry": 0.18, "Vzz_axis": "at 33° to its shortest bond (to O)", "isotope": "67Zn", "quadrupole_coupling_size_MHz": 4.89, "highest_NQR_line_MHz": 1.46}, "H1": {"Vzz_1e21_V_per_m2": 3.38, "asymmetry": 0.14, "isotope": "2H", "quadrupole_coupling_size_MHz": 0.233, "highest_NQR_line_MHz": 0.183}, "H2": {"Vzz_1e21_V_per_m2": 3.53, "asymmetry": 0.13, "isotope": "2H", "quadrupole_coupling_size_MHz": 0.244, "highest_NQR_line_MHz": 0.191}, "H3": {"Vzz_1e21_V_per_m2": 1.55, "asymmetry": 0.18, "isotope": "2H", "quadrupole_coupling_size_MHz": 0.107, "highest_NQR_line_MHz": 0.085}, "H4": {"Vzz_1e21_V_per_m2": 2.73, "asymmetry": 0.03, "isotope": "2H", "quadrupole_coupling_size_MHz": 0.189, "highest_NQR_line_MHz": 0.143}, "H5": {"Vzz_1e21_V_per_m2": 2.71, "asymmetry": 0.03, "isotope": "2H", "quadrupole_coupling_size_MHz": 0.188, "highest_NQR_line_MHz": 0.142}, "H6": {"Vzz_1e21_V_per_m2": 2.7, "asymmetry": 0.03, "isotope": "2H", "quadrupole_coupling_size_MHz": 0.187, "highest_NQR_line_MHz": 0.142}, "H7": {"Vzz_1e21_V_per_m2": 2.77, "asymmetry": 0.02, "isotope": "2H", "quadrupole_coupling_size_MHz": 0.191, "highest_NQR_line_MHz": 0.144}, "H8": {"Vzz_1e21_V_per_m2": 2.7, "asymmetry": 0.02, "isotope": "2H", "quadrupole_coupling_size_MHz": 0.186, "highest_NQR_line_MHz": 0.141}, "H9": {"Vzz_1e21_V_per_m2": 2.73, "asymmetry": 0.03, "isotope": "2H", "quadrupole_coupling_size_MHz": 0.189, "highest_NQR_line_MHz": 0.143}, "C1": {"Vzz_1e21_V_per_m2": -0.41, "asymmetry": 0.35}, "C2": {"Vzz_1e21_V_per_m2": 1.0, "asymmetry": 0.75}, "C3": {"Vzz_1e21_V_per_m2": -0.49, "asymmetry": 0.53}, "P": {"Vzz_1e21_V_per_m2": -4.07, "asymmetry": 0.8}, "O1": {"Vzz_1e21_V_per_m2": 8.81, "asymmetry": 0.43, "isotope": "17O", "quadrupole_coupling_size_MHz": 5.45, "highest_NQR_line_MHz": 1.58}, "O2": {"Vzz_1e21_V_per_m2": 8.93, "asymmetry": 0.35, "isotope": "17O", "quadrupole_coupling_size_MHz": 5.53, "highest_NQR_line_MHz": 1.62}, "O3": {"Vzz_1e21_V_per_m2": -13.6, "asymmetry": 0.72, "isotope": "17O", "quadrupole_coupling_size_MHz": 8.42, "highest_NQR_line_MHz": 2.33}, "O4": {"Vzz_1e21_V_per_m2": 10.0, "asymmetry": 0.81, "isotope": "17O", "quadrupole_coupling_size_MHz": 6.22, "highest_NQR_line_MHz": 1.7}}}, "ground_state": {"method": "r²SCAN+rVV10", "program": "dft", "energy_above_hull_meV_per_atom": 42, "magnetic_order": "none"}, "notes_on_the_results": {"notes": ["Where the asymmetry is near 1, Vzz's sign and axis say little.", "The remaining notes are on the crystal's structure and ground state.", "Its volume ends 6% smaller than in the measured structure from which it began."]}, "run_times": {"this_property": ["r²SCAN+rVV10 single point with electric field gradients (70 atoms, 75 k-points): 24 s on 16 vCPUs (AMD EPYC)."]}}